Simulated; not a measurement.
{"formula": "LiVO2", "space_group": "R-3m", "property": "sound speeds, the Debye temperature, and rough estimates of the thermal conductivity", "method": {"name": "Christoffel's equation for sound, starting from the crystal as relaxed in AM05", "program": "VASP 6.6.1", "run_in": "AM05", "by_quantity": ["Debye temperature, longitudinal speed of sound, transverse speed of sound: AM05, from the elastic constants"], "in_general": "The elastic constants, from strained cells in the ground state's own method, give the speeds and the Debye temperature. Cahill's model gives the conductivity of a glass, and Slack's formula a rough one for the crystal, with no scattering calculated and the anharmonicity guessed from Poisson's ratio. In our test on 51 measured crystals, with r²SCAN's elastic constants, Slack's was typically off by a factor of 2.6, either way. The ground state's own program gives the stresses. Our own scripts fit the elastic constants to them, and apply the published formulas."}, "values": {"longitudinal_sound_speed_of_a_polycrystal_in_km/s": 7.7, "shear_sound_speed_of_a_polycrystal_in_km/s": 4.38, "Debye_mean_of_the_sound_speeds_in_km/s": 4.85, "highest_sound_speed_in_any_direction_in_km/s": 8.14, "lowest_sound_speed_in_any_direction_in_km/s": 3.85, "acoustic_impedance_of_a_polycrystal_in_MRayl": 34.9, "Debye_temperature_from_the_elastic_constants_in_K": 715, "least_lattice_thermal_conductivity_at_300_K_by_Cahill's_model_in_W/(m_K)": 1.63, "lattice_thermal_conductivity_at_300_K_by_Slack's_formula_in_W/(m_K)": null}, "structure": {"cell": {"a": 2.761, "c": 14.942}, "sites": [["Li", "3a", 0, 0, 0], ["V", "3b", 0, 0, 0.5], ["O", "6c", 0, 0, 0.2466]], "relaxed_in": "AM05", "starting_structure": "a calculated one from the Materials Project"}, "notes_on_the_results": {"notes": ["Sound, from the elastic constants by VASP's AM05: in a polycrystal 7.70 km/s lengthwise and 4.38 in shear, from a bulk modulus of 153 GPa, a shear modulus of 87.1 GPa and a density of 4.54 g/cm³. Its acoustic impedance is 34.9 MRayl.", "The three waves' speeds in km/s are 8.07, 4.81 and 3.85 along a; 7.69, 4.02 and 4.02 along c. Over all directions they range from 3.85 to 8.14.", "Debye temperature: 715 K, from a mean speed of 4.85 km/s, which is over the single crystal's directions and weights the slowest waves most.", "Cahill's model gives 1.63 W/(m K) at 300 K for the conductivity that its lattice would have as a glass, which is roughly the least that it could have.", "In AM05 it is a metal, whose electrons carry and scatter heat, so Slack's estimate is left out."]}, "run_times": {"this_calculation": ["The learned potential PET-OMat, finite-difference Hessian to precondition DFT's relaxation, 4 runs (4 atoms): 15 to 16 s each on 4 vCPUs (AMD EPYC), summing to 61 s.", "VASP, AM05 relaxation in a fixed cell for the elastic constants, 4 runs (4 atoms, 27×27×27 k-mesh): from 53 min (4 steps) to 87 min (3 steps) on 16 vCPUs, summing to 4.6 h.", "Together these used 74 vCPU-hours."]}}